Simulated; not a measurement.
{"formula": "FeSb2S4", "space_group": "Pnma", "property": "relaxed structure and ground state", "method": {"name": "PBE+U (U = 3.5 eV on Fe)", "program": "dft", "in_general": "The crystal is relaxed with density functional theory in a plane-wave PAW code, using PBE+U, with spin. That is PBE, a GGA functional, with Dudarev's U of 2.4 eV on V, 2.8 eV on Cr, 3.9 eV on Mn, 3.5 eV on Fe, 3.32 eV on Co, 6.2 eV on Ni, 4.38 eV on Mo and 6.2 eV on W. DFT starts from a learned potential's guess (PET-MAD or PET-OMat) where that lies near the starting structure, and from the starting structure too where the guess goes far. A few collinear magnetic orders are tried wherever a moment survives, and the relaxation keeps the starting symmetry unless such an order, or an order of the orbitals, lowers it. All this is at 0 K, for perfectly ordered crystals, without zero-point energy, spin–orbit coupling or long-range dispersion forces. Each U acts on the metal's d orbitals, made orthogonal to its neighbours' orbitals. The values are those that Wang et al. use (2021, Sci. Rep. 11, 15496), but we refitted V's, Cr's and Fe's to measured enthalpies, since theirs act on other orbitals and are too strong on these. With a U the d electrons can settle in several states. So where a magnetic ion's electrons have a choice of orbitals, or a magnet has little or no gap, the DFT code searches for the lowest state within the cell. Where its orbitals have less symmetry than the crystal, the atoms are free to follow.", "caveats": ["The U was chosen for oxides and halides. In our tests with r²SCAN and its own U on 17 magnetic insulators of Cr to Ni with S, Se or Te, the gaps missed the measured ones by 0.6 eV on average with that U, and by 0.7 without. Those of Cr and Mn stayed too narrow, and those of FePS₃, La₂Co₂O₃Se₂ and NiS₂ became about 1 eV too wide. It also gave gaps of about 1.5 eV to NiS, which is probably a metal (Panda et al., arXiv:1311.7443), and to FeS as it relaxed from NiS's structure, though its real form has 0.04 (quoted by Ricci and Bousquet, arXiv:1511.01327)."]}, "notes": ["The U was chosen for oxides and halides. In our tests with r²SCAN and its own U on 17 magnetic insulators of Cr to Ni with S, Se or Te, the gaps missed the measured ones by 0.6 eV on average with that U, and by 0.7 without. Those of Cr and Mn stayed too narrow, and those of FePS₃, La₂Co₂O₃Se₂ and NiS₂ became about 1 eV too wide. It also gave gaps of about 1.5 eV to NiS, which is probably a metal (Panda et al., arXiv:1311.7443), and to FeS as it relaxed from NiS's structure, though its real form has 0.04 (quoted by Ricci and Bousquet, arXiv:1511.01327)."], "caution": "Some of these results are doubtful; see the notes after them.", "structure": {"cell": {"a": 11.544, "b": 3.809, "c": 14.722}, "sites": [["Fe", "4c", 0.1797, 0.25, 0.1668], ["Sb", "4c", 0.0441, 0.25, 0.6181], ["Sb", "4c", 0.3553, 0.25, 0.444], ["S", "4c", 0.0743, 0.25, 0.3153], ["S", "4c", 0.2015, 0.25, 0.7296], ["S", "4c", 0.275, 0.25, 0.0118], ["S", "4c", 0.455, 0.25, 0.5955]], "relaxed_in": "PBE+U (U = 3.5 eV on Fe)", "starting_structure": "a measured one from the Crystallography Open Database", "before_relaxation": {"space_group": "Pnma", "cell": {"a": 11.401, "b": 3.758, "c": 14.148}, "sites": [["Fe", "4c", 0.1834, 0.25, 0.1652], ["Sb", "4c", 0.0388, 0.25, 0.6145], ["Sb", "4c", 0.3554, 0.25, 0.4371], ["S", "4c", 0.078, 0.25, 0.3158], ["S", "4c", 0.1955, 0.25, 0.7298], ["S", "4c", 0.2764, 0.25, 0.0055], ["S", "4c", 0.4506, 0.25, 0.5954]]}}, "values": {"volume_Å3_per_atom": 23.12, "density_g_per_cm3": 4.39, "band_gap_eV": 1.17, "least_direct_gap_eV": 1.26, "magnetic_order": "antiferromagnetic", "net_spin_moment_μB_per_formula_unit": 0.0, "largest_atomic_spin_moment_μB": 3.48}, "measured": ["Measured at an unlisted temperature: a = 11.401 Å, b = 3.758 Å and c = 14.148 Å (Lemoine et al., Acta Crystallographica C, 1991; COD 9011372). The relaxed volume is 6.8% larger. In the measured cell, the relaxed fractional coordinates put every atom within 0.10 Å of its measured place."], "notes_on_the_results": {"notes": ["Relaxed FeSb₂S₄: space group Pnma, 28 atoms in the primitive cell, 23.12 Å³ per atom, 4.39 g/cm³", "Neighbours: Fe has 6 S at 2.50 to 2.67 Å [FeS₆ octahedron, angles 84 to 98°]. Sb1 has 5 S (1 at 2.45, 2 at 2.54 and 2 at 3.23 Å) [SbS₃ trigonal pyramid; 1 more S at 3.65 Å]. Sb2 has 5 S (1 at 2.51, 2 at 2.62 and 2 at 2.96 Å). S1 has 1 Fe at 2.50 Å and 2 Sb at 2.54 Å. S2 has 1 Sb at 2.45 Å and 2 Fe at 2.52 Å. S3 has 1 Fe at 2.53 Å and 4 Sb (2 at 2.62 and 2 at 3.23 Å). S4 has 3 Sb (1 at 2.51 and 2 at 2.96 Å) and 2 Fe at 2.67 Å. The shortest Fe–Sb distance is 3.78 Å, Fe–Fe 3.81 Å and Sb–Sb 3.81 Å.", "The strongest bonds, judged by their lengths, form a three-dimensional network, which would be layers without the Sb–S bonds of 2.96 Å or more.", "Formation energy: not given, since in PBE+U it is measured from an energy of Fe fitted to oxides and halides, which may not hold here. In our tests in r²SCAN+U such fitted energies put FeS₂, MoS₂, VN, WC and NiAl 0.3 to 0.6 eV per atom above their measured enthalpies.", "Energy above competing phases: not given, for the same reason.", "Magnetism: antiferromagnetic, with no net moment. Spins are opposed in all of the Fe–Fe pairs at 3.81 Å. The moments within atomic spheres, whose radii are about 0.4 of each atom's shortest bond and so grow with it, are Fe ±3.48 μB.", "This is the lowest state found from 11 collinear starts. On the structure relaxed from parallel spins, rougher runs with fewer k-points give the states these energies in meV per Fe, by the share of Fe–Fe pairs that are opposed: this order (all at 3.81 Å, all at 6.29 Å and half at 6.67 Å), −13.1; all at 3.81 Å, half at 6.29 Å and half at 6.67 Å, −12.8; all at 3.81 Å, none at 6.29 Å and half at 6.67 Å, −12.3; none at 3.81 Å, half at 6.29 Å and all at 6.67 Å, −10.0; parallel, 0. With each relaxed and with the full k-points, this state lies 14.2 meV per Fe below parallel spins. The list leaves out further states, from −9.8 up.", "Occupations of the d shells' natural orbitals, out of 1 for each spin, with U = 3.5 eV on Fe: Fe, majority 1.00 × 2, 0.99 × 3 and minority 0.97, 0.18, 0.15, 0.04, 0.03.", "These electrons may settle in several states, and this is the lowest that a search found in this cell.", "Band gap (PBE+U): 1.17 eV, indirect. The least direct gap is 1.26 eV. That is in the zone of the magnetic cell, which is twice as large as the crystal's primitive cell and folds its bands."], "on_the_method": {"caveats": ["Formation energy: not given, since in PBE+U it is measured from an energy of Fe fitted to oxides and halides, which may not hold here. In our tests in r²SCAN+U such fitted energies put FeS₂, MoS₂, VN, WC and NiAl 0.3 to 0.6 eV per atom above their measured enthalpies."]}}, "run_times": {"this_calculation": ["The learned potential PET-OMat, first guess at the structure, which DFT may not use (28 atoms): 8 s on 4 vCPUs (Intel Xeon).", "PBE+U single point, 13 runs: from 10 s (28 atoms, 20 k-points, light settings) to 31 s (28 atoms, 20 k-points, spin-polarised, light settings) on 4 vCPUs (AMD EPYC), summing to 5.0 min.", "PBE+U single point, 6 runs (spin-polarised): from 16 s to 35 s (both of those: 56 atoms, 16 k-points, light settings) on 16 vCPUs (AMD EPYC), summing to 2.2 min.", "PBE+U search for the lowest filling of the orbitals, 2 runs (spin-polarised, light settings): 69 s (56 atoms, 4 k-points) and 2.1 min (28 atoms, 6 k-points) on 4 vCPUs (AMD EPYC).", "PBE+U relaxation, 3 runs (spin-polarised): from 21 s (28 atoms, 72 k-points, 2 steps) to 88 s (56 atoms, 36 k-points, 6 steps) on 16 vCPUs (AMD EPYC), summing to 2.8 min.", "PBE+U single point with band energies, 3 runs (56 atoms, 36 k-points, spin-polarised): from 43 s (bands at 14 k-points) to 2.7 min (bands at 70 k-points) on 16 vCPUs, summing to 5.7 min.", "Together these used 3.4 vCPU-hours."]}}